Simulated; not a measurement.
{"formula": "NbP2S8", "space_group": "P-4n2", "property": "effective masses", "method": {"name": "r²SCAN without spin–orbit coupling or phonons, as the bare bands' conductivity masses, averaged over each edge's carriers at 300 K", "program": "The DFT code and BoltzTraP2 26.3.1", "known_error": "We have no test on bands as narrow as its holes', whose masses depend strongly on the functional, and whose real carriers often hop as small polarons, while in our tests the electrons' masses of 12 semiconductors were 8% off HSE06's."}, "notes": ["A carrier's mass is the harmonic mean over directions.", "The distance to the next band is the least at one k-point, among the states within 0.1 eV of the edge.", "Spin–orbit coupling splits a degenerate valence top, and can make the holes' density-of-states mass lighter.", "The remaining notes are on the crystal's structure and ground state.", "The gap in r²SCAN is typically 20 to 30% too narrow, by our tests."], "caution": "The crystal's structure or ground state is in some doubt; see the notes after the results.", "values": {"electron_mass_mₑ": 2.6, "electron_masses_by_direction_mₑ": {"in the ab plane": 2.0, "along c": 5.5}, "electron_density_of_states_mass_mₑ": 3.3, "effective_density_of_conduction_states_at_300_K_per_cm3": 1.5e+20, "conduction_bottom_at": "A", "distance_to_the_next_conduction_band_eV": 0.07, "hole_mass_mₑ": 4.2, "hole_masses_by_direction_mₑ": {"in the ab plane": 30, "along c": 1.5}, "hole_density_of_states_mass_mₑ": 6.4, "effective_density_of_valence_states_at_300_K_per_cm3": 4e+20, "valence_top_at": "Z", "distance_to_the_next_valence_band_eV": 0.0}, "structure": {"cell": {"a": 12.155, "c": 7.579}, "sites": [["Nb", "4f", 0.0832, 0.4168, 0.25], ["P", "8i", 0.075, 0.1737, 0.0746], ["S", "8i", 0.0095, 0.7762, 0.2863], ["S", "8i", 0.0214, 0.8537, 0.8456], ["S", "8i", 0.0582, 0.5591, 0.4868], ["S", "8i", 0.1843, 0.2874, 0.0089]], "relaxed_in": "r²SCAN", "starting_structure": "a measured one from the Crystallography Open Database"}, "ground_state": {"method": "r²SCAN", "program": "dft", "energy_above_hull_meV_per_atom": 0, "magnetic_order": "none"}, "notes_on_the_results": {"notes": ["Two bands meet at the valence top.", "The remaining notes are on the crystal's structure and ground state.", "Its volume ends 7% larger than in the measured structure from which it began, which is beyond the usual error."]}, "run_times": {"this_property": ["r²SCAN single point with band energies, 6 runs (44 atoms, 8 k-points): from 16 s (bands at 12 k-points) to 4.3 min (bands at 320 k-points) on 16 vCPUs (AMD EPYC), summing to 14 min.", "r²SCAN single point with band energies (44 atoms, 8 k-points, bands at 2 k-points): 30 s on 4 vCPUs (AMD EPYC).", "BoltzTraP2, band interpolation and Boltzmann transport (44 atoms, 10 bands, 235 irreducible k-points): 4 s on 4 vCPUs (AMD EPYC).", "Together these used 3.7 vCPU-hours."]}}